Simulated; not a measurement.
{"formula": "Y3AgC", "space_group": "Pnma", "property": "electric field gradients and quadrupole couplings", "method": {"name": "r²SCAN", "program": "dft", "known_error": "In our tests on 74 crystals, none a known magnet or with a U, 83 quadrupole couplings lay typically 10% from the measured ones, but small ones can be far off, and in four salts with nearly degenerate d orbitals Fe's Mössbauer splittings were mostly 1.6 to 3 times too large."}, "notes": ["The gradients are for atoms at rest. Vzz is the tensor's principal value of largest size. A site's number counts its element's sites in the structure's order.", "The gradients are those of the magnetic state, whose order, uneven filling of the orbitals or slight distortion can give a site a gradient or an asymmetry that the structure's symmetry forbids. Where it makes a site's atoms differ, the largest is given.", "The remaining notes are on the crystal's structure and ground state.", "r²SCAN can give a metal moments that are too large, or that the real one lacks, and can choose the wrong order."], "caution": "Some of these results are doubtful; see the notes after them.", "values": {"sites": {"Y1": {"Vzz_1e21_V_per_m2": -1.47, "asymmetry": 0.9}, "Y2": {"Vzz_1e21_V_per_m2": 9.13, "asymmetry": 0.01}, "Y3": {"Vzz_1e21_V_per_m2": -8.7, "asymmetry": 0.02}, "Ag": {"Vzz_1e21_V_per_m2": -12.7, "asymmetry": 0.36, "Vzz_axis": "at 88° to its shortest bond (to Y)"}, "C": {"Vzz_1e21_V_per_m2": -0.32, "asymmetry": 0.96}}}, "structure": {"cell": {"a": 9.033, "b": 3.681, "c": 14.052}, "sites": [["Y", "4c", 0.0031, 0.25, 0.1015], ["Y", "4c", 0.1849, 0.25, 0.5261], ["Y", "4c", 0.3014, 0.25, 0.8095], ["Ag", "4c", 0.4148, 0.25, 0.1848], ["C", "4c", 0.1643, 0.25, 0.9564]], "relaxed_in": "r²SCAN", "starting_structure": "a calculated one from the Alexandria database"}, "ground_state": {"method": "r²SCAN", "program": "dft", "energy_above_hull_meV_per_atom": 29, "magnetic_order": "ferromagnetic", "kind_of_order_is_decided_in_this_method": false}, "notes_on_the_results": {"notes": ["By Löwdin's projections, Ag's d orbitals hold 9.75 electrons, and dxy + dx²−y² − (dxz + dyz)/2 − dz² is +0.01, with z along the axis of Vzz. These counts move charge from anions to cations, so they compare only between sites with like neighbours, and to about 0.03 electron. A positive imbalance makes Vzz more positive, but uneven p orbitals, which aren't counted, often outweigh it.", "At Y1, Y2, Y3 and C, a coarser mesh of k-points may change the gradient by up to a quarter, or by 0.04 × 10²¹ V/m² where it is small.", "Where the asymmetry is near 1, Vzz's sign and axis say little."]}, "run_times": {"this_property": ["r²SCAN single point with electric field gradients, 2 runs (20 atoms, spin-polarised): 67 s (198 k-points) and 2.8 min (432 k-points) on 16 vCPUs.", "r²SCAN single point (20 atoms, 198 k-points, spin-polarised): 1.9 min on 16 vCPUs (AMD EPYC).", "Together these used 93 vCPU-minutes."]}}